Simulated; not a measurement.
{"material": "amorphous Al₅₉Na₃₀Ti₁₁ oxide", "family": "silicate glasses and oxynitrides", "design": {"base": "Al", "second": "Ti", "second_percent": 11, "third": "Na", "third_percent": 30, "fourth": null, "fourth_percent": 0, "nitrogen": 0}, "nominal_atomic_percent": {"Al": 26.16, "Na": 13.3, "O": 55.65, "Ti": 4.88}, "method": "One cell of this glass, which learned potentials quenched from the melt and DFT then relaxed. One cell's values scatter about the glass's. Springs kept the hot anions from pairing. So fast a quench leaves more disorder than a real glass has, and the composition may really crystallise or unmix. VASP then calculated the cells in r²SCAN+rVV10 at one k-point, without spin. A cell counts as relaxed if no force is over 0.15 eV/Å. A learned potential proposes how the ions follow a strain or a field, and directions in which it slides are pinned. That can leave one cell's modulus a fifth too high. The moduli are Voigt's averages, an upper bound. Neighbours are counted within 1.32 times the cation's usual distance to its three nearest anions, and their means are over the cations. The mean bond length averages each kind of bond's median. The formation energy is from the elements' crystals and molecules, whose runs had their own cutoff and k-meshes, with no correction. The electrons' responses are plain r²SCAN's. The spectrum is of independent electrons on a finer mesh, with the empty bands raised by HSE06's shift. Tauc's line is fitted where α is 30,000 to 200,000 per cm, and no gap is given where it ends well below the cells' lowest transitions. The index is at 633 nm, from ε∞ in a finite field, with that spectrum's dispersion.", "check_against_measurements": {"summary": "Against measurements on dense films and bulk glasses of oxides and oxynitrides, this method's mean error, and its root-mean-square error in a change, were: density 1% low and 5% (45 cases); Young's modulus 18% low and 21% (29 cases); index 1% high and 3% (34 cases); dielectric constant κ 3% low and 37% (76 cases); Tauc gap 13% low and 23% (31 cases, and 1 with no value). Over amorphous materials of all sorts, they were 1% high and 2% for 50 bond lengths, and 1% high and 13% for 53 coordination numbers. No formation energy or thermal conductivity was compared.", "properties": {"density": {"bar": "met", "least_change_taken_as_resolved": "12%"}, "Young's modulus": {"bar": "missed, with an error in a change of 21% (23% among films), against a bar of 11% and 64% for predicting no change", "least_change_taken_as_resolved": "26%"}, "refractive index": {"bar": "missed, with an error in a change of 4.1% among films, against a bar of 3.5% and 19% for predicting no change", "least_change_taken_as_resolved": "7%"}, "dielectric constant κ": {"bar": "missed, with an error in a change of 37% (45% among films), against a bar of 15% and 90% for predicting no change", "least_change_taken_as_resolved": "57%"}, "Tauc gap": {"bar": "missed, with an error in a change of 23%, against a bar of 9% and 39% for predicting no change", "least_change_taken_as_resolved": "26%"}, "mean bond length": {"bar": "missed, with an error in a change of 2.7% among films, against a bar of 2% and 22% for predicting no change", "least_change_taken_as_resolved": "4%"}, "mean coordination number": {"bar": "missed, with an error in a change of 13% (15% among films), against a bar of 10% and 69% for predicting no change", "least_change_taken_as_resolved": "17%"}}}, "atoms_in_the_cell": {"Al": 27, "Na": 13, "O": 57, "Ti": 5}, "density_g_per_cm3": 2.88, "youngs_modulus_gpa": 90.204, "mean_coordination": 4.756, "mean_bond_length_angstrom": 2.032, "formation_energy_ev_per_atom": -3.013, "static_dielectric_constant": 8.602, "refractive_index": 1.68, "tauc_gap_ev": 4.509, "bulk_modulus_gpa": 56.322, "shear_modulus_gpa": 36.577, "electronic_dielectric_constant": 2.758, "hse06_gap_between_levels_at_gamma_ev": 4.053, "failures": [], "structure_from_the_learned_potential": {"cubic_cell_side_angstrom": 10.821, "positions_angstrom": {"Al": [[9.651, 3.277, 4.42], [3.937, 7.59, 9.963], [6.283, 8.701, 3.323], [0.508, 2.632, 6.814], [6.617, 7.157, 0.699], [6.026, 6.983, 8.44], [7.631, 9.452, 7.946], [4.481, 10.518, 4.668], [1.413, 9.756, 3.731], [10.308, 0.464, 4.997], [3.565, 5.043, 10.166], [5.911, 2.196, 0.4], [3.769, 3.579, 2.109], [10.149, 8.727, 1.694], [3.37, 8.136, 4.675], [10.045, 2.763, 9.681], [9.09, 5.802, 2.36], [2.714, 2.398, 10.814], [10.225, 0.044, 8.06], [7.608, 10.001, 0.519], [9.188, 8.257, 4.409], [4.699, 9.72, 7.521], [1.797, 2.31, 4.276], [4.698, 2.678, 4.877], [0.378, 3.613, 1.75], [2.218, 10.316, 9.397], [4.192, 6.404, 2.149]], "Na": [[6.056, 4.1, 7.851], [3.653, 1.964, 7.667], [0.37, 8.14, 6.854], [10.78, 0.425, 0.381], [2.592, 4.884, 7.133], [7.151, 0.579, 5.577], [9.185, 7.583, 9.388], [1.057, 6.319, 3.964], [4.23, 10.56, 1.485], [7.238, 1.086, 9.04], [7.52, 1.172, 2.76], [7.302, 4.549, 10.575], [0.324, 5.556, 10.228]], "O": [[9.148, 10.074, 1.353], [6.891, 8.684, 1.585], [2.968, 3.557, 9.517], [4.317, 9.165, 5.848], [0.648, 9.876, 8.762], [8.018, 5.125, 7.03], [2.471, 6.915, 2.197], [7.462, 8.325, 4.556], [2.081, 3.376, 1.393], [10.473, 2.641, 0.528], [7.429, 5.938, 1.733], [1.61, 8.377, 4.816], [9.096, 1.61, 4.482], [6.333, 2.861, 4.214], [4.742, 4.882, 3.235], [0.985, 9.279, 2.049], [6.648, 3.275, 1.634], [0.417, 3.234, 3.524], [4.843, 7.351, 0.723], [0.352, 3.327, 8.382], [3.403, 2.659, 3.626], [8.699, 4.397, 3.456], [6.734, 5.705, 4.575], [7.04, 6.732, 9.91], [6.598, 0.595, 0.655], [10.168, 9.686, 4.335], [5.665, 6.361, 6.755], [9.58, 7.474, 2.844], [4.821, 7.605, 3.483], [6.089, 2.839, 9.651], [1.973, 2.832, 5.941], [0.021, 0.964, 6.631], [3.27, 6.419, 5.278], [10.783, 7.707, 0.357], [2.837, 8.987, 10.526], [2.061, 0.869, 10.459], [9.429, 6.971, 5.56], [10.543, 5.211, 1.635], [10.155, 3.737, 6.042], [4.559, 1.136, 5.611], [5.9, 10.387, 3.648], [4.57, 3.994, 6.035], [6.292, 10.455, 7.46], [4.128, 4.93, 0.986], [7.452, 7.762, 7.544], [1.087, 0.687, 4.147], [3.221, 9.897, 3.606], [10.635, 6.198, 8.067], [9.063, 9.979, 7.111], [4.608, 5.971, 9.126], [2.446, 6.504, 10.305], [3.413, 10.64, 8.202], [7.861, 9.543, 9.685], [4.908, 8.388, 8.7], [9.103, 4.229, 9.4], [9.523, 1.206, 9.153], [4.227, 2.172, 0.996]], "Ti": [[7.66, 6.59, 6.008], [9.714, 4.774, 7.731], [4.908, 5.639, 5.264], [6.724, 4.277, 3.153], [1.736, 7.834, 0.801]]}}, "structure_relaxed_by_dft": {"cubic_cell_side_angstrom": 10.79, "positions_angstrom": {"Al": [[9.626, 3.272, 4.424], [3.93, 7.573, 9.933], [6.268, 8.674, 3.304], [0.521, 2.635, 6.827], [6.607, 7.134, 0.689], [6.016, 6.974, 8.407], [7.615, 9.441, 7.897], [4.465, 10.485, 4.644], [1.396, 9.733, 3.725], [10.274, 0.455, 5.013], [3.563, 5.02, 10.12], [5.881, 2.18, 0.391], [3.761, 3.557, 2.095], [10.113, 8.71, 1.689], [3.349, 8.107, 4.649], [10.015, 2.75, 9.677], [9.063, 5.786, 2.352], [2.699, 2.381, 10.778], [10.199, 0.037, 8.041], [7.587, 9.972, 0.502], [9.165, 8.236, 4.396], [4.684, 9.709, 7.489], [1.798, 2.308, 4.281], [4.688, 2.667, 4.869], [0.378, 3.603, 1.766], [2.202, 10.278, 9.369], [4.187, 6.375, 2.135]], "Na": [[6.03, 4.116, 7.839], [3.67, 1.98, 7.653], [0.35, 8.113, 6.83], [10.749, 0.422, 0.4], [2.599, 4.88, 7.117], [7.093, 0.644, 5.53], [9.186, 7.592, 9.345], [1.049, 6.285, 3.956], [4.218, 10.515, 1.481], [7.224, 1.09, 9.008], [7.527, 1.159, 2.728], [7.266, 4.532, 10.551], [0.322, 5.536, 10.204]], "O": [[9.114, 10.061, 1.349], [6.884, 8.656, 1.573], [2.966, 3.533, 9.478], [4.308, 9.128, 5.825], [0.638, 9.815, 8.735], [7.978, 5.108, 7.016], [2.467, 6.889, 2.198], [7.438, 8.286, 4.544], [2.071, 3.364, 1.384], [10.415, 2.628, 0.563], [7.404, 5.917, 1.729], [1.592, 8.351, 4.807], [9.069, 1.607, 4.487], [6.325, 2.829, 4.207], [4.734, 4.855, 3.221], [0.98, 9.254, 2.038], [6.625, 3.253, 1.624], [0.426, 3.243, 3.538], [4.835, 7.332, 0.716], [0.36, 3.327, 8.396], [3.398, 2.651, 3.616], [8.675, 4.383, 3.448], [6.716, 5.668, 4.565], [7.034, 6.709, 9.87], [6.566, 0.584, 0.637], [10.15, 9.659, 4.309], [5.645, 6.364, 6.725], [9.54, 7.457, 2.828], [4.818, 7.567, 3.469], [6.049, 2.829, 9.612], [1.978, 2.843, 5.943], [0.039, 0.968, 6.636], [3.245, 6.387, 5.244], [10.744, 7.699, 0.346], [2.825, 8.959, 10.499], [2.025, 0.861, 10.426], [9.411, 6.935, 5.532], [10.528, 5.208, 1.645], [10.12, 3.722, 6.053], [4.546, 1.125, 5.6], [5.887, 10.358, 3.628], [4.576, 3.987, 6.02], [6.277, 10.446, 7.422], [4.121, 4.909, 0.973], [7.44, 7.752, 7.513], [1.089, 0.689, 4.157], [3.209, 9.852, 3.586], [10.583, 6.196, 8.061], [9.051, 9.954, 7.057], [4.605, 5.952, 9.085], [2.447, 6.48, 10.273], [3.395, 10.618, 8.176], [7.845, 9.527, 9.635], [4.896, 8.377, 8.672], [9.065, 4.209, 9.39], [9.5, 1.194, 9.138], [4.206, 2.147, 0.992]], "Ti": [[7.638, 6.577, 5.985], [9.665, 4.767, 7.729], [4.893, 5.63, 5.241], [6.708, 4.246, 3.146], [1.727, 7.806, 0.803]]}}, "run_times": ["melt and quench on the learned potential PET-MAD-S 1.6 (with VASP's single points, to correct its pressure), 6 runs (97 to 102 atoms): 6,269 to 6,856 s each on 4 vCPUs (AMD EPYC).", "r²SCAN+rVV10 relaxation in VASP, 6 runs (97 to 102 atoms): 570 to 1,937 s each on 16 vCPUs (AMD EPYC, Intel Xeon).", "r²SCAN response to a field in VASP, 4 runs (97 to 102 atoms): 1,201 to 2,758 s each on 16 vCPUs (AMD EPYC).", "r²SCAN+rVV10 force constants in VASP, 4 runs (97 to 102 atoms): 1,232 to 1,383 s each on 16 vCPUs (AMD EPYC).", "r²SCAN+rVV10 elastic constants in VASP, 6 runs (97 to 102 atoms): 1,470 to 2,737 s each on 16 vCPUs (AMD EPYC, Intel Xeon).", "HSE06 levels in VASP, 4 runs (97 to 102 atoms): 105 to 166 s each on 16 vCPUs (AMD EPYC, Intel Xeon).", "r²SCAN optical spectrum in VASP, 4 runs (97 to 102 atoms): 486 to 642 s each on 16 vCPUs (AMD EPYC, Intel Xeon)."]}